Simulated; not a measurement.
{"material": "A stack of α-In₂Se₃-type Ga₂Se₃ (fourfold side up), α-In₂Se₃-type Ga₂Se₃ (fourfold side down) and α-In₂Se₃-type Ga₂Se₃ (fourfold side down), from the bottom, stacked as AcBbA BcCaB CaAbC", "series": ["3 layers of α-In₂Se₃-type Ga₂Se₃: the stacking changes"], "method": "Plane-wave PAW DFT in VASP, with static nuclei and a dipole correction, for a free-standing stack. It's relaxed in r²SCAN+rVV10 at 480 eV and 12×12 k-points, and again in each of rev-vdW-DF2, optB86b-vdW and LDA, on that method's own lattice. The lattice is the lone layer's. HSE06-D3(BJ) gives single points on the r²SCAN+rVV10 structures, at 350 eV and 6×6 k-points. Levels are generalised Kohn–Sham ones, on the mesh and the lines of symmetry, or for HSE06 on its mesh and at the main method's edges and valleys. Spin–orbit coupling is left out unless it's named, and starts with spin were tried in r²SCAN+rVV10. Each layer's type of structure is assumed, and it may never have been made in that form. The stacking is chosen, and keeps its threefold symmetry. It needn't be the lowest. Where a gap is closed, or so small that the smearing lets charge cross it, those k-points are too few. So unless a doubt says otherwise, the levels there, and any step and moved electrons, are from single points with 30×30 k-points and a smearing of 0.01 eV. So is the binding energy, while the structures keep the usual settings. The FFT grids are set by hand, so that compared runs share them, and VASP warns wherever one is under its accurate size.", "definitions": "A stacking's letters are its planes' sites from the bottom, with capitals for the anions and a space between layers. Two layers are parallel if the sites run the same way from the first plane of each to its second. The binding energy is against the layers alone on the same lattice, per area of one interface, and a spacing is between the facing planes of atoms. The potential's step is the electrostatic potential in the vacuum above less that below, and so is positive where the dipole points up. An electron's vacuum level is that much higher below than above. The polarisation is the dipole per area, which is ε₀ times the step. The moved electrons are those that cross the middle of a gap as the layers are put together. A rise is null if it's under 60 mV and the bands touch or overlap.", "known_errors": ["Against measurements, r²SCAN+rVV10's mean absolute error, as a share of their mean, is 16% for the steps of BN's and four dichalcogenides' parallel stacks of 2 to 6 layers (chiefly Wang et al., arXiv:2108.07659, and Cao et al., arXiv:2407.20303; 14 values, mostly too low; 18% in changes between like cases, with 13 of 16 the right way; mark met); 0.3% for hexagonal layers' lattice constants, against their bulk crystals' (11 values, mostly too high; 2.2% in changes between like cases, with 53 of 53 the right way; mark met); 1.6% for the distances between layers' middles, against their bulk crystals' (13 values, mostly too high; 3.4% in changes between like cases, with 67 of 67 the right way; mark met). The marks are our own, and were set beforehand.", "r²SCAN+rVV10's steps are 10% off measured ones in bilayers and 20% in thicker stacks, for BN and dichalcogenides. It puts MoS₂'s above those of WS₂, MoSe₂ and WSe₂, where the one study of all four puts it lowest.", "The LDA has no long-range dispersion. Its binding energies in an early sample of bilayers differ from r²SCAN+rVV10's by 34% (144 cases, mostly below, and 50% at worst).", "Band edges and gaps weren't checked against measurements. These methods' gaps, HSE06's included, are usually under a free layer's quasiparticle gap."], "doubts": ["Some of these results are doubtful; see the notes after them."], "layers": [{"layer": "α-In₂Se₃-type Ga₂Se₃ (fourfold side up)", "structure": "of α-In₂Se₃'s type", "r²SCAN+rVV10": {"own_lattice_constant_A": 3.776, "strain_percent": 0.0, "size_of_its_own_step_V": 1.285}}, {"layer": "α-In₂Se₃-type Ga₂Se₃ (fourfold side down)", "structure": "of α-In₂Se₃'s type", "r²SCAN+rVV10": {"own_lattice_constant_A": 3.776, "strain_percent": 0.0, "size_of_its_own_step_V": 1.285}}], "each_layer_against_the_one_below": ["antiparallel", "parallel"], "lattice_constant_A": {"r²SCAN+rVV10": 3.776, "rev-vdW-DF2": 3.808, "optB86b-vdW": 3.8, "LDA": 3.736}, "binding_energy_meV_per_A2": {"r²SCAN+rVV10": 15.97, "LDA": 9.75}, "spacings_from_the_bottom_A": {"r²SCAN+rVV10": [3.306, 3.234], "rev-vdW-DF2": [3.217, 3.104], "optB86b-vdW": [3.211, 3.107], "LDA": [3.098, 2.988]}, "potential's_step_mV": {"r²SCAN+rVV10": -1211.3, "rev-vdW-DF2": -800.4, "optB86b-vdW": -848.3, "LDA": -899.5, "HSE06-D3(BJ)": -1292.5}, "methods_agree_on_its_sign": "yes", "polarisation_pC_per_m": {"r²SCAN+rVV10": -10.725, "rev-vdW-DF2": -7.087, "optB86b-vdW": -7.511, "LDA": -7.964, "HSE06-D3(BJ)": -11.444}, "rise_of_the_mean_potential_at_the_atoms_from_each_layer_to_the_next_mV": {"r²SCAN+rVV10": [-7.8, -1203.3], "rev-vdW-DF2": [null, -863.9], "rev-vdW-DF2 with spin–orbit coupling": [null, -863.1], "optB86b-vdW": [null, -900.6], "LDA": [null, -962.6], "HSE06": [-6.9, -1283.8]}, "electrons_moved_up_across_each_gap_1e12_per_cm2": {"r²SCAN+rVV10": [0.54, -2.16]}, "note_on_the_edges": "In rev-vdW-DF2 with spin–orbit coupling the filled and empty bands cross or nearly touch, so there is little or no gap.", "gap_eV": {"r²SCAN+rVV10": 0.076, "rev-vdW-DF2": -0.107, "optB86b-vdW": -0.103, "LDA": -0.103, "HSE06": 0.397}, "valence_and_conduction_edges_against_the_vacuum_above_eV": {"r²SCAN+rVV10": [-6.369, -6.293], "rev-vdW-DF2": [-6.177, -6.285], "optB86b-vdW": [-6.14, -6.243], "LDA": [-6.169, -6.272], "HSE06": [-6.623, -6.226]}, "their_places": {"r²SCAN+rVV10": ["0.32 of the way from Γ to M, with 0%, 0% and 100% on the layers from the bottom", "Γ, with 50%, 47% and 3% on the layers from the bottom"], "HSE06": ["0.32 of the way from Γ to M, with 0%, 0% and 100% on the layers from the bottom", "Γ, with 50%, 47% and 2% on the layers from the bottom"]}, "r²SCAN+rVV10_structure": {"cell_A": [[3.2704, -1.8882, 0.0], [3.2704, 1.8882, 0.0], [0.0, 0.0, 40.0]], "fractional_positions": {"Se": "0.0000 0.0000 0.1821; 0.3333 0.3333 0.2529; 0.0000 0.0000 0.3393; 0.3333 0.3333 0.4220; 0.6667 0.6667 0.5084; 0.3333 0.3333 0.5792; 0.6667 0.6667 0.6601; 0.0000 0.0000 0.7465; 0.6667 0.6667 0.8173", "Ga": "0.6667 0.6667 0.2129; 0.3333 0.3333 0.3110; 0.6667 0.6667 0.4503; 0.0000 0.0000 0.5484; 0.0000 0.0000 0.6884; 0.3333 0.3333 0.7865"}}, "notes_on_the_results": {"doubts": ["In r²SCAN+rVV10, rev-vdW-DF2, rev-vdW-DF2 with spin–orbit coupling, optB86b-vdW and LDA the gap of the stack is under 0.15 eV, or closed (bands that overlap can show as a negative gap, or as a small positive one). So small a gap is rough, since the k-mesh and the smearing can move it by a few hundredths of an eV or more."]}, "run_times": ["r²SCAN+rVV10 relaxation in VASP, 2 runs (5 atoms): 292 to 775 s each on 8 vCPUs (AMD EPYC).", "r²SCAN+rVV10 relaxation in VASP, 2 runs (15 atoms): 644 to 2,159 s each on 32 vCPUs (AMD EPYC, Intel Xeon).", "r²SCAN+rVV10 relaxation in VASP (5 atoms): 367 s on 16 vCPUs (AMD EPYC).", "r²SCAN+rVV10 single point and bands in VASP, 2 runs (15 atoms): 687 to 816 s each on 32 vCPUs (AMD EPYC).", "r²SCAN+rVV10 single points in VASP (5 atoms): 190 s on 32 vCPUs (AMD EPYC).", "rev-vdW-DF2 relaxation in VASP, 2 runs (5 atoms): 165 to 254 s each on 8 vCPUs (AMD EPYC).", "rev-vdW-DF2 relaxation in VASP (15 atoms): 749 s on 16 vCPUs (Intel Xeon).", "rev-vdW-DF2 single point and bands in VASP, 2 runs (15 atoms): 262 to 275 s each on 32 vCPUs (AMD EPYC).", "rev-vdW-DF2 single point and bands with spin–orbit coupling in VASP, 2 runs (15 atoms): 1,839 to 8,423 s each on 32 vCPUs (Intel Xeon).", "rev-vdW-DF2 single points in VASP (5 atoms): 83 s on 16 vCPUs (AMD EPYC).", "optB86b-vdW relaxation in VASP, 2 runs (5 atoms): 199 to 291 s each on 8 vCPUs (AMD EPYC).", "optB86b-vdW relaxation in VASP (15 atoms): 821 s on 16 vCPUs (AMD EPYC).", "optB86b-vdW single point and bands in VASP, 2 runs (15 atoms): 215 to 3,575 s each on 32 vCPUs (AMD EPYC, Intel Xeon).", "optB86b-vdW single points in VASP (5 atoms): 109 s on 16 vCPUs (AMD EPYC).", "LDA relaxation in VASP, 2 runs (5 atoms): 109 to 122 s each on 8 vCPUs (AMD EPYC).", "LDA relaxation in VASP (15 atoms): 557 s on 16 vCPUs (AMD EPYC).", "LDA single point and bands in VASP, 2 runs (15 atoms): 241 to 780 s each on 32 vCPUs (AMD EPYC, Intel Xeon).", "LDA single points in VASP (5 atoms): 118 s on 16 vCPUs (AMD EPYC).", "r²SCAN+rVV10 single points with spin in VASP (15 atoms): 2,514 s on 32 vCPUs (AMD EPYC).", "r²SCAN+rVV10 single points of the layers, together and alone, in VASP (15 atoms): 2,994 s on 32 vCPUs (Intel Xeon).", "HSE06-D3(BJ) single point in VASP (15 atoms): 1,421 s on 32 vCPUs (AMD EPYC)."]}